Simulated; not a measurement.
{"formula": "Ag2ScZr2S6", "space_group": "P-31m", "property": "electric field gradients and quadrupole couplings", "method": {"name": "r²SCAN", "program": "dft", "known_error": "In our tests on 74 crystals, 83 quadrupole couplings of various elements lay typically 10% from the measured ones, and within 25% four times in five, though small ones can be far off."}, "notes": ["The gradients are for atoms at rest. Vzz is the tensor's principal value of largest size. A coupling is the size of eQVzz/h, for the isotope's tabulated quadrupole moment Q (Stone, IAEA, INDC(NDS)-0833, 2021)."], "caution": "Some of these results are doubtful; see the notes after them.", "values": {"sites": {"Ag": {"Vzz_1e21_V_per_m2": -0.96, "asymmetry": 0.0}, "Sc": {"Vzz_1e21_V_per_m2": -0.74, "asymmetry": 0.0, "Vzz_axis": "along c", "isotope": "45Sc", "quadrupole_coupling_size_MHz": 3.96, "highest_NQR_line_MHz": 0.848}, "Zr": {"Vzz_1e21_V_per_m2": -1.08, "asymmetry": 0.0, "isotope": "91Zr", "quadrupole_coupling_size_MHz": 4.59, "highest_NQR_line_MHz": 1.38}, "S": {"Vzz_1e21_V_per_m2": -2.81, "asymmetry": 0.22, "isotope": "33S", "quadrupole_coupling_size_MHz": 4.72, "highest_NQR_line_MHz": 2.38}}}, "structure": {"cell": {"a": 6.363, "c": 6.481}, "sites": [["Ag", "2c", "1/3", "2/3", 0], ["Sc", "1b", 0, 0, 0.5], ["Zr", "2d", "1/3", "2/3", 0.5], ["S", "6k", 0.3317, 0, 0.2707]], "relaxed_in": "r²SCAN", "starting_structure": "a calculated one from the Alexandria database"}, "ground_state": {"method": "r²SCAN", "program": "dft", "energy_above_hull_meV_per_atom": 78, "magnetic_order": "none"}, "notes_on_the_results": {"notes": ["At Ag, Zr and S, a coarser mesh of k-points may change the gradient by up to a quarter, or by 0.04 × 10²¹ V/m² where it is small.", "The remaining notes are on the crystal's structure and ground state.", "The ground state's Fermi level lies about 0.5 eV above a gap of about 1.0 eV, with 1 electron between them for every 11 atoms."]}, "run_times": {"this_property": ["r²SCAN single point with electric field gradients (11 atoms, 10×10×10 k-mesh): 12 s on 16 vCPUs (AMD EPYC).", "r²SCAN single point with electric field gradients (11 atoms, 8×8×8 k-mesh): 17 s on 4 vCPUs (AMD EPYC).", "Together these used 4.3 vCPU-minutes."]}}